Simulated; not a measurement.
{"formula": "Y3Ag3Zn2", "space_group": "P-62m", "property": "plasma frequency and Fermi velocity", "method": {"name": "r²SCAN", "program": "The DFT code and BoltzTraP2 26.3.1", "known_error": "In our tests on 28 metals, its plasma frequencies missed the measured ones by 13% in the median and were mostly too high, most of all in the magnets Fe and FeSn, at 1.7 and 2.6 times the measured."}, "notes": ["BoltzTraP2 interpolated the bands from 629 irreducible k-points. The sums over the Fermi surface are at 300 K, without spin–orbit coupling. The plasma frequency is Drude's, unscreened. All electrons are taken to have one mean free path λ, which isn't calculated. Correlations that make electrons heavier are left out."], "values": {"plasma_frequency_eV": 3.01, "rms_fermi_velocity_1e5_m_per_s": 2.77, "resistivity_times_mean_free_path_1e-16_ohm_m2": 17.7, "lowest_plasma_frequency_eV": 2.47, "highest_plasma_frequency_eV": 3.87, "resistivity_times_mean_free_path_along_best_axis_1e-16_ohm_m2": 11.5, "resistivity_times_mean_free_path_along_worst_axis_1e-16_ohm_m2": 24.5}, "structure": {"cell": {"a": 7.216, "c": 3.902}, "sites": [["Y", "3f", 0.3861, 0, 0], ["Ag", "3g", 0.7609, 0, 0.5], ["Zn", "2d", "1/3", "2/3", 0.5]], "relaxed_in": "r²SCAN", "starting_structure": "a calculated one from the Alexandria database"}, "ground_state": {"method": "r²SCAN", "program": "dft", "energy_above_hull_meV_per_atom": 88, "magnetic_order": "none"}, "notes_on_the_results": {"notes": ["The plasma frequency is 2.47 eV in the ab plane and 3.87 along c, with a root mean square of 3.01. On their own k-mesh, these sums have 1.00 states per eV and atom at the Fermi level.", "The resistivity times λ is 24.5 × 10⁻¹⁶ Ω m² in the ab plane and 11.5 along c, with a harmonic mean of 17.7."]}, "run_times": {"this_property": ["r²SCAN single point with band energies, 2 runs (8 atoms, 360 k-points): 15 s (bands at 56 k-points) and 31 s (bands at 108 k-points) on 4 vCPUs.", "r²SCAN single point with band energies, 5 runs (8 atoms, 360 k-points): from 10 s (bands at 320 k-points) to 18 s (bands at 629 k-points) on 16 vCPUs (AMD EPYC), summing to 68 s.", "BoltzTraP2, band interpolation and Boltzmann transport, 4 runs (8 atoms, 7 bands): from 6 s (56 irreducible k-points) to 11 s (629 irreducible k-points) on 4 vCPUs (AMD EPYC), summing to 32 s.", "Together these used 23 vCPU-minutes."]}}